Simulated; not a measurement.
{"material": "amorphous Si₈₁Al₁₉ oxynitride with 50% N", "nominal_atomic_percent": {"Al": 7.53, "N": 30.19, "O": 30.19, "Si": 32.09}, "how_its_cells_were_made": "The learned potential PET-MAD-S 1.6 cooled 6 melts of about 99 atoms (starting temperature 4000 to 4400 K) at 87 to 96 K/ps, with its pressure corrected to DFT's, to 45% of their starting temperature, and then to 300 K in a few ps. VASP, in r²SCAN+rVV10 without spin, then relaxed each glass's atoms and volume at 0 K. Springs kept the hot anions from pairing. So fast a quench leaves more disorder than a real glass has, and the composition may really crystallise or unmix.", "cell": "Number 1 of 6. One cell's values scatter about the glass's.", "atoms_in_the_cell": {"Al": 7, "N": 29, "O": 29, "Si": 31}, "structure": {"method": "A learned potential's quench, last relaxed in r²SCAN+rVV10 by our DFT code.", "cubic_cell_side_angstrom": 10.504, "positions_angstrom": {"Al": [[4.14, 6.45, 8.11], [0.94, 6.51, 1.61], [4.88, 1.99, 4.85], [7.45, 2.14, 6.0], [2.54, 8.02, 3.18], [1.18, 0.71, 8.41], [2.36, 5.66, 4.58]], "N": [[7.43, 2.69, 7.84], [1.0, 6.57, 3.57], [8.73, 1.78, 10.27], [3.5, 5.89, 6.45], [0.24, 2.05, 7.66], [2.94, 0.74, 8.4], [5.51, 2.26, 1.69], [1.18, 5.08, 0.47], [5.06, 3.65, 4.05], [2.74, 3.17, 10.11], [9.01, 1.27, 5.48], [5.17, 1.79, 9.42], [2.16, 7.76, 1.41], [8.72, 1.85, 2.61], [6.56, 1.36, 4.07], [3.88, 6.6, 3.88], [4.15, 3.34, 7.7], [3.11, 1.42, 4.52], [2.75, 3.15, 2.5], [3.25, 6.23, 9.67], [8.02, 3.67, 4.99], [1.77, 4.49, 8.06], [9.73, 4.15, 9.12], [6.53, 9.09, 3.08], [4.82, 7.61, 1.32], [2.31, 3.96, 5.24], [2.14, 9.2, 4.59], [6.53, 6.28, 3.29], [4.85, 10.1, 5.09]], "O": [[0.44, 2.54, 3.97], [8.83, 0.16, 8.01], [9.37, 4.0, 1.19], [8.05, 7.04, 9.25], [3.82, 9.58, 2.79], [5.08, 9.63, 7.83], [0.34, 0.03, 9.71], [5.54, 10.22, 0.77], [5.76, 6.2, 8.42], [9.81, 6.64, 0.53], [7.09, 9.6, 5.79], [7.62, 7.57, 1.32], [8.01, 5.45, 7.28], [9.09, 6.05, 4.98], [0.6, 10.28, 6.79], [8.74, 9.32, 10.35], [4.59, 4.96, 1.71], [5.71, 1.81, 6.43], [3.29, 1.07, 0.81], [7.29, 4.46, 9.72], [0.67, 2.0, 1.17], [2.55, 8.79, 7.29], [0.24, 7.87, 5.81], [3.55, 8.82, 9.71], [7.16, 3.89, 2.68], [10.19, 4.28, 6.42], [6.07, 5.34, 5.54], [5.27, 7.68, 6.2], [9.04, 7.96, 3.51]], "Si": [[10.13, 7.15, 4.46], [8.76, 4.87, 6.01], [8.26, 3.18, 9.25], [5.74, 2.51, 7.95], [3.38, 7.56, 0.26], [9.57, 2.36, 1.21], [4.82, 6.35, 5.4], [6.45, 10.2, 4.36], [2.96, 4.26, 6.81], [2.29, 4.82, 9.73], [6.98, 2.27, 2.65], [1.4, 9.0, 6.09], [7.25, 5.75, 8.67], [4.92, 1.2, 0.52], [5.58, 9.24, 6.35], [0.27, 3.73, 7.82], [7.51, 7.65, 2.93], [5.22, 9.15, 1.94], [3.57, 2.25, 8.94], [2.26, 2.37, 1.05], [8.57, 7.73, 0.07], [6.6, 4.58, 4.09], [2.09, 2.72, 4.08], [3.38, 10.29, 4.28], [5.0, 6.34, 2.47], [4.49, 3.5, 2.46], [10.08, 4.94, 0.07], [3.53, 9.67, 8.35], [9.79, 0.88, 6.87], [9.34, 2.32, 4.19], [9.24, 0.2, 9.61]]}}, "density": {"method": "The volume that VASP's r²SCAN+rVV10 gave after the learned potential's quench.", "known_error": "It was 4% from the measured density (root mean square) in 45 oxide glasses and dense films.", "g_per_cm3": 2.76}, "thermal_conductivity": {"method": "Calculated by the harmonic theory of Allen and Feldman, in r²SCAN+rVV10 without spin, by our plane-wave PAW DFT code. That relaxed the cell's atoms again at its volume, to 0.003 eV/Å, and found its force constants by perturbation theory, at 500 eV and Γ. They were interpolated to 4×4×4 wavevectors, with the long-ranged forces of the Born charges. A mode's diffusivity sums its couplings to the others by the heat flux, and we gave that sum's delta function a Gaussian's standard deviation of 1.8 meV, which is four spacings of the lower half of the modes. The modes have Bose–Einstein statistics, and the structure is frozen at every temperature. Anharmonicity, the long free paths of sound waves, any electrons' heat and a film's interfaces are left out.", "known_error": "It usually reads low, and it failed its check on films. For about 55 bulk oxide glasses at room temperature, it gave a median 0.8 of the measured value, and 0.65 to 1.1 for eight in ten. About a quarter of those were measured as diffusivities, which we multiplied by our own heat capacities. For 19 oxide and nitride films the median was 0.8 too, but that range was 0.5 to 1.6, and it predicted the changes between one laboratory's films no better than assuming none. In–Zn and In–Ga–Zn oxides read 0.45 to 0.75, and no oxide of Hf or Zr could be checked. Other temperatures are nearly unchecked, and the cold values can be much lower still, as Si₃N₄'s was at 100 K.", "at_300_k_w_per_m_k": 1.16, "along_x_y_and_z_at_300_k_w_per_m_k": [1.11, 1.16, 1.23], "by_temperature_w_per_m_k": {"100 K": 0.456, "150 K": 0.712, "200 K": 0.907, "250 K": 1.05, "300 K": 1.16, "400 K": 1.32, "500 K": 1.41, "600 K": 1.47}}, "dielectric_response": {"method": "Perturbation theory in r²SCAN+rVV10 by our DFT code, on a shifted 2×2×2 mesh, with the ions' part from the harmonic modes at Γ. One soft mode can dominate that part in a cell.", "known_error": "These weren't themselves checked against measurements. In 356 oxide cells both constants were a median 2% above those of a method in VASP, whose static constant erred by about 25% against measured oxides. That one was 1.6 to 1.8 times too high for five of nine films with much La or Zr, and only 0.4 to 0.6 of the four highest measured constants, those of Nb₂O₅, SrTa₂O₆, LaLuO₃ and a bismuth borate.", "electronic_dielectric_constant": 3.14, "static_dielectric_constant": 7.64, "mean_born_charges_e": {"Al": 2.61, "N": -2.23, "O": -1.87, "Si": 3.24}}, "run_times": ["r²SCAN+rVV10 relaxation, perturbation theory with a field and Allen–Feldman sums in our DFT code (96 atoms): 355 s on 16 vCPUs (AMD EPYC)."]}